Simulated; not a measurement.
{"subject": "Segregation of Cu in place of Al to the Σ5 (310)[001] symmetric tilt boundary of Al3Sc (L12)", "series": ["Guests in place of Al at the Σ5 (310)[001] symmetric tilt boundary of Al3Sc (L12), in which the guest changes", "Cu in place of Al at the grain boundaries of Al3Sc (L12), in which the boundary changes"], "method": "Plane-wave PAW r²SCAN, at a cutoff of 450 eV, with no spin–orbit coupling, zero-point energy or entropy. The periodic cell has 176 sites and one guest for every 1.06 nm² of the boundary, 8.2 Å from its images. Its size is fixed, and its second boundary, whose atoms are held, is 14.6 Å away. The learned potential PET-MAD proposed forms at the boundary from 97 starts. r²SCAN relaxed 7 of those forms, mostly the likeliest to be lowest. The perfect crystal, in a cell of 108 sites, was searched likewise. Throughout, the perfect crystal included, the guest replaces one Al atom. It may prefer another sort of site, which isn't compared here. A guest beside a vacancy wasn't tried, and a large one may lie lower there. Relaxations ran to 0.015 eV/Å, looser than the program's default, on 4 k-points with a Gaussian smearing of 0.25 eV. Each energy is a single point on 19 k-points, at a smearing of 0.15 eV, with a search for lower electronic states, extrapolated to no smearing. In those the program solves a few k-points and interpolates to the rest, which isn't its default, and the search's trials take a coarser mesh. The other cells' meshes are about as dense. The other methods are such single points on r²SCAN's lowest structures, scaled to their own volume of Al3Sc: PBEsol (360 eV, lengths × 0.9961) and RPBE (360 eV, lengths × 1.0128). Neighbours are an element's atoms up to 1.25 times as far as its nearest. A Bader charge is left out where the program warned that the basins are ill-defined. A segregation energy is a form's energy less that of the guest's lowest form in the perfect crystal, so a negative one means that the boundary binds it. Whether the guest would dissolve or precipitate isn't tested.", "known_errors": "In our tests on 6 cases in conducting compounds, twice the area moved the lowest segregation energy by 0.03 eV on average (3% of the mean size, and at most 0.05 eV), and the change in the work of separation by 0.02 eV on average (2% of the mean size, and at most 0.03 eV). Harder searches on other potentials found a form over 0.05 eV lower, in the bulk or at the boundary, in 1 of 20 random cases, and on the faces in 1 of 20. The wider cells were of NiAl, RuAl and TiN, the searches were in those, ZrN and TaN, and neither had a silicide or an antisite.", "lab_check": "Too few measurements could be compared to pass or fail our segregation energies in conducting compounds. Against the only one, a loosely measured free energy in NiAl, r²SCAN bound the guest too strongly, by 438% of the measured size.", "clean_boundary": {"method": "r²SCAN", "crystal": "L12", "sigma": 5, "disorientation_deg": 36.87, "energy_J_m2": 0.948, "excess_volume_A": 0.36, "work_of_separation_J_m2": 2.34, "roomiest_hole_radius_A": 2.33, "roomiest_hole_radius_in_the_bulk_A": 2.04, "repeat_in_coincidence_cells": 1, "found_by": "A search of 14,203 trials on interatomic potentials, ranked by the learned PET-MAD, varied the grains' slide, the boundary's number of atoms and its repeat, at the crystal's composition. r²SCAN relaxed the lowest candidates, and this is the lowest of those that ended soundly, or the simplest that ties with it."}, "in_the_perfect_crystal": [{"form": "in place of Al", "r²SCAN": {"site_without_the_guest": {"neighbours": "4 Sc at a mean 2.89 Å and 8 Al at a mean 2.89 Å", "Voronoi_volume_A3": 17.1}, "guest_to_neighbours_A": {"Al": [2.82, 2.82, 2.82, 2.82, 2.82, 2.82, 2.82, 2.82], "Sc": [2.92, 2.92, 2.92, 2.92]}, "guest_Voronoi_volume_A3": 16.4, "largest_move_of_the_host_A": 0.07, "guest_Bader_charge_e": -0.93}}], "at_the_boundary": [{"form": "in place of Al, 0.9 Å from the plane", "such_places_per_nm2": 1.89, "r²SCAN": {"site_without_the_guest": {"neighbours": "8 Al at a mean 2.74 Å and 2 Sc at a mean 3.01 Å", "Voronoi_volume_A3": 16.8}, "guest_to_neighbours_A": {"Al": [2.56, 2.64, 2.64, 2.64, 2.64, 2.69, 2.73, 2.73], "Sc": [3.08, 3.08, 3.81]}, "guest_Voronoi_volume_A3": 15.8, "largest_move_of_the_host_A": 0.11, "segregation_energy_eV": -0.71}}, {"form": "in place of Al, 0.4 Å from the plane", "such_places_per_nm2": 1.89, "r²SCAN": {"site_without_the_guest": {"neighbours": "6 Al at a mean 2.77 Å and 4 Sc at a mean 2.91 Å", "Voronoi_volume_A3": 16.7}, "guest_to_neighbours_A": {"Al": [2.5, 2.5, 2.5, 2.6, 2.72], "Sc": [2.86, 2.87, 2.96, 2.96]}, "guest_Voronoi_volume_A3": 15.6, "largest_move_of_the_host_A": 0.14, "segregation_energy_eV": -0.47}}, {"form": "in place of Al, 0.6 Å from the plane (the tightest site)", "such_places_per_nm2": 1.89, "r²SCAN": {"site_without_the_guest": {"neighbours": "7 Al at a mean 2.74 Å and 3 Sc at a mean 2.90 Å", "Voronoi_volume_A3": 16.5}, "guest_to_neighbours_A": {"Al": [2.6, 2.62, 2.62, 2.64, 2.64, 2.64, 2.68], "Sc": [2.92, 2.94, 2.94]}, "guest_Voronoi_volume_A3": 15.3, "largest_move_of_the_host_A": 0.14, "guest_Bader_charge_e": -1.7, "segregation_energy_eV": -0.35}}, {"form": "in place of Al, 1.9 Å from the plane", "such_places_per_nm2": 1.89, "r²SCAN": {"site_without_the_guest": {"neighbours": "6 Al at a mean 2.76 Å and 4 Sc at a mean 2.91 Å", "Voronoi_volume_A3": 17.0}, "guest_to_neighbours_A": {"Al": [2.46, 2.57, 2.57, 2.58, 2.59], "Sc": [2.84, 2.84, 2.96, 2.96]}, "guest_Voronoi_volume_A3": 15.7, "largest_move_of_the_host_A": 0.19, "guest_Bader_charge_e": -1.79, "segregation_energy_eV": -0.32}}, {"form": "in place of Al, 2.5 Å from the plane", "such_places_per_nm2": 1.89, "r²SCAN": {"site_without_the_guest": {"neighbours": "9 Al at a mean 2.86 Å and 3 Sc at a mean 3.00 Å", "Voronoi_volume_A3": 17.0}, "guest_to_neighbours_A": {"Al": [2.55, 2.55, 2.76, 2.77, 2.78, 2.87, 2.89, 2.89, 2.94], "Sc": [3.01, 3.01, 3.12]}, "guest_Voronoi_volume_A3": 16.1, "largest_move_of_the_host_A": 0.12, "guest_Bader_charge_e": -1.2, "segregation_energy_eV": -0.29}}, {"form": "in place of Al, 1.8 Å from the plane", "such_places_per_nm2": 1.89, "r²SCAN": {"site_without_the_guest": {"neighbours": "6 Al at a mean 2.75 Å and 4 Sc at a mean 2.93 Å", "Voronoi_volume_A3": 17.3}, "guest_to_neighbours_A": {"Al": [2.53, 2.63, 2.65, 2.65, 2.66, 2.79], "Sc": [2.88, 2.89, 2.99, 2.99]}, "guest_Voronoi_volume_A3": 16.2, "largest_move_of_the_host_A": 0.11, "guest_Bader_charge_e": -1.47, "segregation_energy_eV": -0.16}}, {"form": "in place of Al, 0.7 Å from the plane (the roomiest site)", "such_places_per_nm2": 1.89, "r²SCAN": {"site_without_the_guest": {"neighbours": "6 Al at a mean 2.78 Å and 4 Sc at a mean 3.04 Å", "Voronoi_volume_A3": 18.7}, "guest_to_neighbours_A": {"Al": [2.43, 2.6, 2.67, 2.67, 2.78, 2.78], "Sc": [2.79, 2.92, 3.3, 3.3]}, "guest_Voronoi_volume_A3": 17.2, "largest_move_of_the_host_A": 0.18, "segregation_energy_eV": -0.11}}], "lowest_form": {"segregation_energy_eV": {"r²SCAN": -0.71, "PBEsol": -0.65, "RPBE": -0.56}, "agreement": "The methods agree on the sign. In r²SCAN, PBEsol and RPBE the boundary binds the guest. They span 0.15 eV, or 21% of the largest."}, "cohesion": {"method": "The cell is parted at the weakest cut that was found for the clean boundary (others may be as weak) by 13 Å of vacuum, with a dipole correction, and relaxed. The change in the work of separation is the guest's energy on the faces less that in its lowest form at the boundary (Rice and Wang's measure), so a positive one strengthens it and a negative one embrittles it. This is ideal brittle parting, with no plasticity, and it matters only as far as the guest gathers there. r²SCAN relaxed 3 of the potential's forms on the faces.", "lab_check": "Too few measurements could be compared to pass or fail our changes to cohesion in conducting compounds. r²SCAN had the right sign for 0 of 2 guests that mechanical tests find to strengthen NiAl's boundaries, or for 2 of 2 with the guest left where the cut finds it. No other compound was checked.", "with_the_guest_in_its_lowest_form_on_or_just_under_either_face": {"form": "in place of Al, 1.6 Å beneath the outermost plane of a face that ends in Al and Sc, though open to the vacuum", "r²SCAN": {"site_without_the_guest": {"neighbours": "6 Al at a mean 2.77 Å and 2 Sc at a mean 2.91 Å"}, "guest_off_that_site_A": 0.57, "guest_to_neighbours_A": {"Al": [2.45, 2.45, 2.53, 2.53, 2.58, 2.58], "Sc": [2.87, 2.88, 3.55]}, "largest_move_of_the_host_A": 0.25, "guest_Bader_charge_e": -2.46, "change_in_work_function_eV": -0.05, "segregation_energy_eV": -0.33}, "change_in_work_of_separation_eV_per_guest": {"r²SCAN": 0.38, "PBEsol": 0.38, "RPBE": 0.38}, "at_this_coverage": {"r²SCAN": {"J_m2": 0.06, "percent_of_the_clean_work": 2.5}}, "agreement": "The methods agree on the sign. In r²SCAN, PBEsol and RPBE it raises the work of separation of the boundary. They span 0.00 eV, or 0% of the largest."}, "with_the_guest_left_where_that_cut_finds_it": "the same form"}, "structure": {"about": "The lowest form at the boundary, relaxed in r²SCAN, in Å, from the guest outwards. The boundary is normal to z.", "cell": [[8.173, 0.0, 0.0], [4.087, 12.923, 0.0], [0.0, 0.0, 29.149]], "atoms": "Cu 0.00 0.00 0.00; Al 0.00 1.22 2.25; Al -2.03 -0.75 1.51; Al 2.03 -0.75 1.51; Al 0.00 -2.50 0.85; Al 0.00 -0.15 -2.63; Al 0.00 2.26 -1.46; Al -2.02 1.82 0.27; Al 2.02 1.82 0.27; Sc -2.05 -1.84 -1.38; Sc 2.05 -1.84 -1.38; Sc 0.00 -1.36 3.56; Sc 0.00 3.81 0.98; Al -4.09 -0.05 -0.09; Al 2.04 1.67 -3.20; Al -2.04 1.67 -3.20; Al 0.00 -3.98 -1.34; Al 0.00 -2.73 -3.75; Al -2.04 0.58 4.18; Al 2.04 0.58 4.18; Al -2.04 3.16 2.88; Al 2.04 3.16 2.88; Al -2.04 -3.26 2.86; Al 2.04 -3.26 2.86; Al 4.09 1.23 2.29; Al -4.08 -2.56 0.90; Al -4.09 -0.14 -2.74; Al 4.09 2.30 -1.49; Al -2.04 -4.52 0.24; Al 2.04 -4.52 0.24; Sc -2.04 4.34 -1.72; Sc 2.04 4.34 -1.72; Sc 2.04 -0.85 -4.60; Sc -2.04 -0.85 -4.60; Al 0.00 3.63 -3.86; Al 0.00 1.09 -5.19; Sc 0.00 2.52 4.81; Sc -4.09 -1.36 3.56; Sc 0.00 -5.19 2.24; Sc 4.09 3.80 0.98; Al -4.08 -3.98 -1.34; Sc -2.04 -4.78 -3.15; Sc 2.04 -4.78 -3.15; Al 0.00 -0.06 6.14; Al -2.04 -2.00 5.50; Al 2.04 -2.00 5.50; Al -4.09 -2.74 -3.77; Al 0.00 5.12 3.52; Al 0.00 -3.93 4.84; Al -2.04 5.76 1.47; Al 2.05 5.76 1.46; Al 0.00 6.39 -0.31; Al 0.00 -1.51 -6.48; Al 4.09 3.63 -3.87; Al 4.09 1.09 -5.22; Al 0.00 6.15 -2.84; Sc 4.09 2.53 4.82; Sc -2.04 3.01 -5.84; Sc 2.04 3.01 -5.84; Sc -4.08 -5.20 2.25; Al 2.04 -3.44 -5.78; Al -2.04 -3.44 -5.78; Al -2.04 1.87 6.76; Al 2.04 1.87 6.76; Al -2.04 4.47 5.46; Al 2.04 4.47 5.46; Al -4.09 -0.06 6.14; Al 0.00 -5.34 -5.16; Al 4.09 5.12 3.51; Al 2.04 5.56 -4.51; Al -2.04 5.56 -4.51; Al 2.04 0.44 -7.15; Al -2.04 0.44 -7.15; Al -4.08 -3.93 4.84; Al -2.04 -5.86 4.17; Al 2.04 -5.86 4.17; Al 4.09 6.39 -0.31; Al -4.09 -1.51 -6.48; Sc 0.00 -2.64 7.45; Al 4.09 6.15 -2.84; Al 0.00 4.97 -6.45; Al 0.00 2.39 -7.79; Al 0.00 3.82 7.40; Al -2.04 -0.70 8.10; Al 2.05 -0.70 8.10; Al -2.04 -4.58 6.77; Al 2.04 -4.58 6.77; Al -4.09 -5.34 -5.16; Al 0.00 -4.08 -7.78; Sc 0.00 1.25 8.71; Sc 0.00 6.41 6.14; Sc -4.08 -2.64 7.45; Sc -2.04 -2.14 -8.42; Sc 2.04 -2.14 -8.42; Al 0.00 -0.20 -9.09; Al 4.09 4.97 -6.46; Al 4.09 2.39 -7.79; Al 4.09 3.82 7.40; Sc 2.04 -6.01 -7.11; Sc -2.04 -6.01 -7.11; Al -2.04 4.33 -8.41; Al 2.04 4.33 -8.41; Al -4.09 -4.08 -7.78; Sc 4.09 1.25 8.71; Sc 4.09 6.41 6.14; Al -4.09 -0.20 -9.09; Al -2.04 3.16 9.34; Al 2.05 3.16 9.34; Sc -2.04 1.75 -9.74; Sc 2.04 1.75 -9.74; Al -2.04 5.77 8.07; Al 2.05 5.77 8.07; Al 0.00 -1.30 10.05; Al -2.04 -3.32 9.40; Al 2.05 -3.32 9.40; Al 0.00 -5.22 8.78; Al 0.00 -2.78 -10.38; Al -2.04 0.62 10.69; Al 2.04 0.62 10.69; Al -4.09 -1.30 10.05; Al -2.04 -4.71 -9.71; Al 2.04 -4.71 -9.71; Al -4.09 -5.22 8.78; Al 0.00 3.69 -10.37; Al 0.00 6.28 -9.06; Sc 0.00 5.10 9.95; Al -2.04 -0.84 -11.04; Al 2.04 -0.84 -11.04; Al -4.09 -2.78 -10.38; Al 0.00 2.58 11.36; Al 0.00 1.12 -11.68; Al 4.09 3.69 -10.37; Al 4.09 6.28 -9.06; Sc 4.09 5.10 9.95; Sc 0.00 -3.89 11.40; Al -2.04 -1.90 11.73; Al 2.05 -1.90 11.73; Al 4.09 2.58 11.36; Al 4.09 1.12 -11.68; Al -2.04 -5.92 10.80; Al 2.04 -5.92 10.80; Sc -2.04 5.65 -10.99; Sc 2.05 5.65 -10.99; Sc -4.09 -3.89 11.40; Al -2.04 4.39 11.83; Al 2.05 4.39 11.83; Al -2.04 3.05 -12.28; Al 2.05 3.05 -12.28; Sc 0.00 -0.09 12.84; Al 0.00 -5.36 -11.68; Sc -2.04 -3.43 -12.31; Sc 2.05 -3.43 -12.31; Al 0.00 -1.48 -13.10; Al -2.04 1.95 13.07; Al 2.04 1.95 13.07; Sc -4.09 -0.09 12.84; Al -4.08 -5.36 -11.68; Sc -2.04 0.48 -13.59; Sc 2.04 0.48 -13.59; Al -4.09 -1.48 -13.10; Al 0.00 5.05 -13.03; Al -2.04 -4.67 13.23; Al 2.05 -4.67 13.23; Al 0.00 2.42 -14.30; Sc 0.00 6.12 13.19; Al 4.09 5.05 -13.03; Al -2.04 -2.11 14.27; Al 2.04 -2.11 14.27; Al 0.00 -4.11 -14.33; Al 4.09 2.42 -14.30; Al -2.04 -6.07 -13.67; Al 2.05 -6.07 -13.67; Sc 4.09 6.12 13.19; Al -2.04 4.31 14.48; Al 2.05 4.31 14.48; Al -4.09 -4.11 -14.33"}, "run_times": ["relaxations with the learned potential PET-MAD, which propose the guest's sites, 3 runs (108 to 176 atoms): 85 to 359 s each on 16 vCPUs (AMD EPYC).", "r²SCAN relaxation, 16 runs (108 to 176 atoms): 72 to 1,294 s each on 8 vCPUs (AMD EPYC, AMD EPYC 9755, Intel Xeon).", "r²SCAN single point, with a search for lower electronic states, in the DFT code, 2 runs (108 atoms): 221 to 352 s each on 8 vCPUs (AMD EPYC).", "PBEsol stresses of the perfect crystal, for its lattice, in the DFT code (4 atoms): 5 s on 16 vCPUs (AMD EPYC).", "PBEsol single point, with a search for lower electronic states, in the DFT code, 2 runs (108 atoms): 75 to 89 s each on 8 vCPUs (AMD EPYC).", "RPBE stresses of the perfect crystal, for its lattice, in the DFT code (4 atoms): 5 s on 16 vCPUs (AMD EPYC).", "RPBE single point, with a search for lower electronic states, in the DFT code, 2 runs (108 atoms): 71 to 100 s each on 8 vCPUs (AMD EPYC).", "r²SCAN single point, with a search for lower electronic states, in the DFT code, 8 runs (176 atoms): 583 to 2,119 s each on 16 vCPUs (AMD EPYC, Intel Xeon).", "PBEsol single point, with a search for lower electronic states, in the DFT code, 2 runs (176 atoms): 294 to 309 s each on 16 vCPUs (AMD EPYC, Intel Xeon).", "RPBE single point, with a search for lower electronic states, in the DFT code, 2 runs (176 atoms): 262 to 317 s each on 16 vCPUs (AMD EPYC, Intel Xeon).", "r²SCAN single point, with a search for lower electronic states, in the DFT code, in which at least one calculation stopped for want of memory, 2 runs: 57 to 77 s each on 16 vCPUs (Intel Xeon).", "r²SCAN single point, with a search for lower electronic states, in the DFT code, 2 runs (176 atoms): 478 to 1,318 s each on 32 vCPUs (AMD EPYC, AMD EPYC 9755).", "PBEsol single point, with a search for lower electronic states, in the DFT code, 2 runs (176 atoms): 32 to 33 s each on one H100.", "RPBE single point, with a search for lower electronic states, in the DFT code, 2 runs (176 atoms): 31 s each on one H100."]}